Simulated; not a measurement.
{"formula": "LiP", "space_group": "P2_12_12_1", "property": "orbital make-up of the electronic states", "method": {"name": "r²SCAN, with Löwdin's projections of the states", "program": "our DFT code", "known_error": "In our tests on 61 crystals, our DFT code and VASP agreed within 0.05 eV on a centre and 1 point on a share nine times in ten, but another choice of orbitals often changes a share by 10 to 60% of itself, and typically moves a centre by 0.1 eV, or by 0.3 for an early metal's d and 0.7 for a metal's p."}, "notes": ["Our DFT code projects the states on free atoms' orbitals, made orthogonal by Löwdin's method, and our own script averages over energy, so counts and shares are approximate.", "A shell's centre is the mean energy of the middle 80% of its filled states, over all its element's atoms, and its marks are the means around their 10% and 90% points. Its count includes its share of the bonds, so a formally empty shell has one too.", "Energies are from the valence-band top, and states are counted down to −17 eV. A shell may have gaps between its marks, so its centre is a mean and needn't be a level. Weight in a distant band can pull a mark far out, and the centre too.", "The shares of the highest filled and the lowest empty state are means over any states that are degenerate with them. Those within 0.3 eV can differ, since a flatter band nearby can outweigh that state.", "The remaining notes are on the crystal's structure and ground state.", "The gap in r²SCAN is typically 20 to 30% too narrow, by our tests."], "caution": "Some of these results are doubtful; see the notes after them.", "structure": {"cell": {"a": 4.915, "b": 5.63, "c": 9.258}, "sites": [["Li", "4a", 0.1307, 0.1036, 0.0658], ["Li", "4a", 0.1569, 0.2178, 0.7539], ["P", "4a", 0.1199, 0.1637, 0.3672], ["P", "4a", 0.1369, 0.5376, 0.9519]], "relaxed_in": "r²SCAN", "starting_structure": "a calculated one from the Alexandria database"}, "values": {"filled_shells": {"P 3p": {"electrons_per_atom": 3.9, "centre_eV": -3.38, "lower_mark_eV": -8.0, "upper_mark_eV": -0.9}}, "shares_within_0.3_eV_of_the_valence_band_top_percent": {"P 3p": 86, "the rest": 14}, "shares_within_0.3_eV_of_the_conduction_band_bottom_percent": {"P 3p": 54, "the rest": 46}, "shares_of_the_highest_filled_state_percent": {"P 3p": 89, "the rest": 11}, "shares_of_the_lowest_empty_state_percent": {"P 3p": 58, "the rest": 42}}, "ground_state": {"method": "r²SCAN", "program": "our DFT code", "energy_above_hull_meV_per_atom": 7, "magnetic_order": "none"}, "notes_on_the_results": {"notes": ["The rest of the states lies in shells that aren't named, such as most elements' outer s, or in no orbital, as between the atoms. At the conduction-band bottom it is so large that the named shells are a poor description. Most metals' empty p shells aren't projected on, so their neighbours' counts and shares take in part of that weight.", "The remaining notes are on the crystal's structure and ground state.", "The crystal lies 7 meV per atom above another structure of this formula, a measured one (COD 9015447) in space group P2_1/c."]}, "run_times": {"this_property": ["Our DFT code, r²SCAN single point with density of states (16 atoms, 75 k-points, 660-point k-mesh for the density of states): 35 s on 16 vCPUs (Intel Xeon)."]}}